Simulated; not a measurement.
{"formula": "La2Pt6Si", "space_group": "P-3m1", "property": "relaxed structure and formation energy", "method": {"name": "r²SCAN", "program": "our DFT code", "known_error": "On alloys and other crystals with few anions or none in our tests, it missed measured formation enthalpies by 0.05 eV per atom and volumes by 1.5% on average. Its competing phases and elements may have used any of our builds. Put on one zero, their energies agreed within 0.13 meV per atom in nine of ten, but about one magnetic run in fifty ended in another state."}, "notes": ["A learned potential took the relaxation's first steps, and DFT finished it. No distortion of lower symmetry was looked for, except any that an order of spins or orbitals brings, so the crystal may be unstable against one.", "The values with spin–orbit coupling rest on a further run, with no atom moved. All the others leave it out. In our tests on six compounds, our DFT code and VASP differed by 0.01 eV per atom on average in the coupling's effect on the formation energy.", "The hull is built from a list of measured and predicted phases of these elements, in the same method. Most of those were relaxed by a learned potential and then loosely by DFT, which in a few left the potential's cell as it was.", "In our tests the cohesive energies of 22 transition metals missed by 0.4 eV per atom on average, and a compound carries its elements' errors in proportion.", "The states at the Fermi level are averaged over about 0.1 eV.", "The formation energy is relative to double hcp La, fcc Pt and diamond Si.", "Our list of phases has no other structure of this formula, so none was compared."], "structure": {"cell": {"a": 5.733, "c": 5.928}, "sites": [["La", "2d", "1/3", "2/3", 0.1714], ["Pt", "6i", 0.1695, 0.8305, 0.6981], ["Si", "1a", 0, 0, 0]], "relaxed_in": "r²SCAN", "before_relaxation": {"source": "a calculated one from the Open Quantum Materials Database", "space_group": "P-3m1", "cell": {"a": 5.772, "c": 5.946}, "sites": [["La", "2d", "1/3", "2/3", 0.1723], ["Pt", "6i", 0.1699, 0.8301, 0.6985], ["Si", "1a", 0, 0, 0]]}}, "values": {"formation_energy_eV_per_atom": -1.08, "energy_above_hull_meV_per_atom": 42, "cohesive_energy_eV_per_atom": 6.26, "band_gap_eV": 0.0, "states_at_fermi_level_per_eV_per_atom": 0.36, "unenhanced_sommerfeld_coefficient_mJ_per_K2_per_mol_of_atoms": 0.85, "density_g_per_cm3": 14.53, "volume_Å3_per_atom": 18.75, "magnetic_order": "none", "formation_energy_with_spin_orbit_eV_per_atom": -1.034, "band_gap_with_spin_orbit_eV": 0.0, "states_at_fermi_level_with_spin_orbit_per_eV_per_atom": 0.39, "dimensions_of_bonding": 3, "is_polar": false, "nearest_neighbours_Å": {"Pt–Si": 2.46, "La–Pt": 2.97}, "neighbours": {"La": "12 Pt (6 at 2.97, 3 at 3.24 and 3 at 3.52 Å), 3 Si at 3.46 Å and 3 La at 3.88 Å", "Pt": "1 Si at 2.46 Å, 6 Pt (2 at 2.82, 2 at 2.89 and 2 at 2.91 Å) and 4 La (2 at 2.97, 1 at 3.24 and 1 at 3.52 Å)", "Si": "6 Pt at 2.46 Å"}, "lowest_mixture_of_other_formulas": [{"formula": "LaPt3Si", "space_group": "P4mm", "share_of_atoms": 0.409, "formation_energy_eV_per_atom": -1.175, "structure_is_from": "the Materials Project"}, {"formula": "La2Pt8Si", "space_group": "Amm2", "share_of_atoms": 0.322, "formation_energy_eV_per_atom": -1.033, "structure_is_from": "OQMD"}, {"formula": "La7Pt16", "space_group": "I-42m", "share_of_atoms": 0.269, "formation_energy_eV_per_atom": -1.148, "structure_is_by_analogy": true}], "energy_above_that_mixture_meV_per_atom": 42}, "notes_on_the_results": {"notes": ["The relaxed crystal is itself among the listed phases, one from OQMD.", "No lower state came from starting with parallel spins."]}, "run_times": {"relaxation_and_ground_state": ["The learned potential PET-MAD, first guess at the structure, which DFT may not use (9 atoms): 17 s on 4 vCPUs (AMD EPYC).", "Our DFT code, r²SCAN single point, 5 runs (9 atoms): from 7 s (4×4×4 k-mesh, spin-polarised) to 10 s (180 k-points, spin-polarised, light settings) on 4 vCPUs, summing to 44 s.", "Our DFT code, r²SCAN relaxation (9 atoms, 336 k-points, 5 steps): 26 s on 4 vCPUs (Intel Xeon 6975P-C).", "Our DFT code, r²SCAN single point with band energies (9 atoms, 336 k-points, bands at 189 k-points): 28 s on 4 vCPUs (Intel Xeon 6975P-C).", "Our DFT code, r²SCAN single point with density of states (9 atoms, 5×5×5 k-mesh, 10×10×10 k-mesh for the density of states): 18 s on 4 vCPUs (Intel Xeon 6975P-C).", "Our DFT code, r²SCAN+SOC single point with density of states (9 atoms, 5×5×5 k-mesh, 10×10×10 k-mesh for the density of states): 42 s on 4 vCPUs (Intel Xeon 6975P-C).", "Together these used 12 vCPU-minutes."]}}